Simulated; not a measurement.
{"formula": "Ag2(PF6)F2", "space_group": "P-3m1", "property": "altermagnetism and spin splitting", "method": {"name": "r²SCAN", "program": "dft", "known_error": "Its classing of a given order agreed with a second analysis for all 137 antiferromagnets in our tests, so it is as sure as the calculated order and structure."}, "notes": ["These values belong to the calculated collinear order, which may well not be the real one, and another order would have others.", "The remaining notes are on the crystal's structure and ground state.", "Without a U, r²SCAN can turn an insulating oxide or halide with moments into a metal.", "r²SCAN can give a metal moments that are too large, or that the real one lacks, and can choose the wrong order."], "caution": "The crystal's structure or ground state is in some doubt; see the notes after the results.", "structure": {"cell": {"a": 6.485, "c": 4.21}, "sites": [["Ag", "2d", "1/3", "2/3", 0.2222], ["P", "1a", 0, 0, 0], ["F", "2d", "1/3", "2/3", 0.722], ["F", "6i", 0.1175, 0.8825, 0.2208]], "relaxed_in": "r²SCAN", "starting_structure": "a calculated one from the Alexandria database"}, "values": {"is_altermagnet": false, "largest_spin_moment_within_a_sphere_μB": 0.29}, "ground_state": {"method": "r²SCAN", "program": "dft", "energy_above_hull_meV_per_atom": 78, "magnetic_order": "antiferromagnetic", "kind_of_order_is_decided_in_this_method": false}, "notes_on_the_results": {"notes": ["In the calculated order, spins are opposed in 2/3 of the Ag–Ag pairs at 4.19 Å and in none at 4.21 Å. The real crystal's pattern can be another.", "It isn't an altermagnet, since a translation takes one spin's atoms to the other's, which makes the two spins' bands the same at every k-point. None of the orders that were searched is one.", "The remaining notes are on the crystal's structure and ground state.", "The magnetic order is undecided, since the lowest states are too close to rank with confidence.", "The ground state's Fermi level lies about 0.6 eV below a gap of about 2.5 eV, with 2 holes between them for every 22 atoms."]}}